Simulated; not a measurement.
{"formula": "Sr2GeO4", "space_group": "I4/mmm", "property": "Bader charges", "method": {"name": "r²SCAN, with Bader's analysis of the density", "program": "our DFT code", "known_error": "In our tests on over 100 crystals, our DFT code's and VASP's mean charges of an element differed by 0.01 e in the median, and by about 0.3 e at most, in perchlorates, where our DFT code's match a calculation with all the electrons."}, "notes": ["A Bader charge is not an oxidation state: in a salt it's usually smaller, and in an alloy it also counts how the atoms share the space.", "Our own script averages the atoms' charges, and gives any maximum of the density on a bond between two like atoms of a non-metal or metalloid to those atoms.", "The remaining notes are on the crystal's structure and ground state.", "The gap in r²SCAN is typically 20 to 30% too narrow, by our tests."], "values": {"mean_charges_e": {"Sr": 1.59, "Ge": 2.5, "O": -1.42}, "mean_basin_volumes_Å3": {"Sr": 16.0, "Ge": 6.1, "O": 13.2}}, "structure": {"cell": {"a": 3.835, "c": 12.348}, "sites": [["Sr", "4e", 0, 0, 0.3557], ["Ge", "2a", 0, 0, 0], ["O", "4c", 0, 0.5, 0], ["O", "4e", 0, 0, 0.1536]], "relaxed_in": "r²SCAN", "starting_structure": "a calculated one from the Open Quantum Materials Database"}, "ground_state": {"method": "r²SCAN", "program": "our DFT code", "energy_above_hull_meV_per_atom": 75, "magnetic_order": "none"}, "notes_on_the_results": {"notes": ["The remaining notes are on the crystal's structure and ground state.", "The crystal lies 75 meV per atom above another structure of this formula, one from the Materials Project in space group Pna2_1."]}, "run_times": {"this_property": ["Our DFT code, r²SCAN single point with Bader charges (7 atoms, 400 k-points): 7 s on 4 vCPUs (AMD EPYC)."]}}